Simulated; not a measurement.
{"formula": "MgTiI4", "space_group": "P2/m", "property": "altermagnetism and spin splitting", "method": {"name": "r²SCAN+U+rVV10 (U = 1.4 eV on Ti)", "program": "dft", "known_error": "Its classing of a given order agreed with a second analysis for all 137 antiferromagnets in our tests, so it is as sure as the calculated order and structure."}, "notes": ["The values leave out spin–orbit coupling.", "The remaining notes are on the crystal's structure and ground state.", "In our tests on five chlorides and bromides, the gap in r²SCAN with a U was up to 1.5 eV too narrow.", "r²SCAN+U+rVV10 can choose the wrong magnetic order, or give one to a crystal that really has none."], "values": {"is_altermagnet": false, "largest_spin_moment_within_a_sphere_μB": 1.69}, "structure": {"cell": {"a": 7.263, "b": 4.169, "c": 7.269, "beta": 109.46}, "sites": [["Mg", "1a", 0, 0, 0], ["Ti", "1e", 0.5, 0.5, 0], ["I", "2m", 0.2497, 0, 0.758], ["I", "2n", 0.2463, 0.5, 0.2415]], "relaxed_in": "r²SCAN+U+rVV10 (U = 1.4 eV on Ti)", "starting_structure": "a calculated one from the Open Quantum Materials Database"}, "ground_state": {"method": "r²SCAN+U+rVV10", "program": "dft", "energy_above_hull_meV_per_atom": 0, "magnetic_order": "antiferromagnetic"}, "notes_on_the_results": {"notes": ["In the calculated order, spins are opposed in all of the Ti–Ti pairs at 4.17 Å. The real crystal's pattern can be another.", "It isn't an altermagnet, since a translation takes one spin's atoms to the other's, which makes the two spins' bands the same at every k-point. None of the orders that were searched is one."]}}